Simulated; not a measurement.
{"formula": "CsK2Sb", "space_group": "Fm-3m", "property": "point defect", "of": {"defect": "O on Sb's site"}, "method": {"name": "HSE06 supercell at one k-point, with the atoms held where r²SCAN+rVV10 left them after a search in PBEsol, and corrected for its size", "program": "VASP 6.6.1, with our DFT code for the band gap and the permittivities, and pydefect 0.10.1 for the correction"}, "notes": ["Charges from +1 to −1 were calculated, in a supercell of 48 atoms whose images lie 12.1 Å apart. There, at one mean-value k-point, away from Γ, VASP relaxed 13 defect structures with PBEsol, and then, with r²SCAN+rVV10, the best at each charge that the defect held. A relaxation stops, often at its first step in the second functional, once it is predicted to gain under 4 meV more in the first or 8 meV in the second, and that gain is counted. One that runs out of steps may have up to 50 meV left. The size correction (after Kumagai and Oba) uses a static permittivity of 13.3.", "The remaining notes are on the crystal's structure and ground state.", "The gap in r²SCAN+rVV10 is typically 20 to 30% too narrow, by our tests.", "With spin–orbit coupling a gap in r²SCAN+rVV10 is usually too narrow, so it needn't be nearer the real one than the gap without."], "caution": "Some of these results are doubtful; see the notes after them.", "values": {"host_band_gap_eV": 1.77, "stable_charges": [1, 0], "transition_levels": [{"charges": "+1/0", "above_valence_band_eV": 0.96, "below_conduction_band_eV": 0.81}]}, "structure": {"cell": {"a": 8.547}, "sites": [["Cs", "4a", 0, 0, 0], ["K", "8c", 0.25, 0.25, 0.25], ["Sb", "4b", 0.5, 0.5, 0.5]], "relaxed_in": "r²SCAN+rVV10", "starting_structure": "a calculated one from the Materials Project"}, "ground_state": {"method": "r²SCAN+rVV10", "program": "our DFT code", "energy_above_hull_meV_per_atom": 0, "magnetic_order": "none"}, "notes_on_the_results": {"notes": ["VASP then ran HSE06 on three of the defect's structures and on the perfect cell, with the atoms held. Those are the states that were stable in r²SCAN or might become so, and the hybrid hasn't tested any other charge. The valence-band top is the perfect cell's highest level, moved by r²SCAN's step from its k-point to the true top, and the gap of 1.8 eV is HSE06's by our DFT code. These values leave out spin–orbit coupling, which narrows the ground state's gap by 0.15 eV.", "As the Fermi level rises through the gap, the defect's charge goes from +1 to 0. (+1/0) lies 0.96 eV above the valence-band top and 0.81 eV below the conduction-band bottom. No negative state was found to be stable in the gap (though the crossing (0/−1) lies only 0.02 eV inside the conduction band).", "Counting from the valence-band top, the study from r²SCAN+rVV10's energies, in the same gap, has (+1/0) at 0.91 eV.", "At a charge of +1, it has 4 K at 2.63 Å and 1 Cs at 2.67 Å, where Sb had 8 K at 3.70 Å and 6 Cs at 4.27 Å (of which 5 Cs are now 4.72 to 6.15 Å away and 4 K are now 5.18 to 5.24 Å away), and lies 1.7 Å off the site. At a charge of 0, with one unpaired electron and 65% of the atoms' spin on one O and four K, it has 1 Cs at 2.55 Å and 4 K at 2.57 to 2.60 Å, where Sb had 8 K at 3.70 Å and 6 Cs at 4.27 Å (of which 5 Cs are now 4.80 to 6.49 Å away and 4 K are now 5.35 to 5.42 Å away), and lies 2.1 Å off the site.", "At a charge of 0 it has moved so far that it is really an interstitial beside a vacancy. Only the nearest neighbours are listed, so longer bonds may be left out."], "on_the_method": {"known_error": "Twenty donors' levels were 0.13 eV from measured ones on average, but the eight deeper than 0.1 eV were 0.3 off and the worst 1.2."}}, "run_times": {"this_property": ["Our DFT code, r²SCAN single point, 2 runs (4 atoms): 3 s (4×4×4 k-mesh) and 3 s (6×6×6 k-mesh) on 4 vCPUs (AMD EPYC).", "Our DFT code, r²SCAN single point with band energies, 2 runs (4 atoms, 4×4×4 k-mesh): 3 s (bands at 11 k-points) and 4 s (bands at 32 k-points) on 4 vCPUs (AMD EPYC).", "Our DFT code, HSE06 single point with band energies (4 atoms, 4×4×4 k-mesh, bands at 1 k-point): 14 s on 16 vCPUs (AMD EPYC).", "Our DFT code, r²SCAN single point with band energies (4 atoms, 5×5×5 k-mesh, bands at 4 k-points): 5 s on 4 vCPUs (AMD EPYC).", "Our DFT code, r²SCAN DFPT Γ-point phonons, permittivity and Born charges with their ground state (4 atoms, 5×5×5 k-mesh, further k-points of its own for the field's response): 35 s on 4 vCPUs (AMD EPYC).", "pydefect, finite-size charge corrections, 13 runs: 2 to 3 s each on 4 vCPUs, summing to 28 s.", "Its runs, timed or not, include those on the perfect crystal, and the semilocal search for the defect's structures."]}}